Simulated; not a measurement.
{"formula": "HfCrFeAl", "space_group": "F-43m", "property": "surface energy and band edges", "of": {"face": "(1 1 1)", "terminations": ["Hf, with Fe at 0.89 Å beneath it as cut", "Cr, with Al at 0.89 Å beneath it as cut"]}, "method": {"name": "r²SCAN on a slab", "program": "dft"}, "notes": ["The cut breaks 18.2 Cr–Fe (3.09 Å), 18.2 Hf–Al (3.09 Å), 18.2 Hf–Cr (2.67 Å), 6.1 Cr–Al (2.67 Å), 6.1 Fe–Al (2.67 Å) and 6.1 Hf–Fe (2.67 Å) bonds per nm², for the two new faces together.", "The slab's two sides differ, so its energy and stress are their means, and any pair of numbers is in the order of the terminations.", "The slab is bare and stoichiometric. A learned potential (PET-OMat) chose its cut and starting positions, from which r²SCAN relaxed it, with its middle held.", "The values leave out spin–orbit coupling.", "The remaining notes are on the crystal's structure and ground state.", "r²SCAN puts the magnetic metals Cr, Fe and Co too low in energy beside many of their compounds, so one that has been made can seem unstable, most of all where that element is among its competing phases.", "In an intermetallic compound, boride, carbide or silicide of a transition metal, the gap in r²SCAN can be too wide as well as too narrow.", "r²SCAN can choose the wrong magnetic order, or give one to a crystal that really has none."], "caution": "Some of these results are doubtful; see the notes after them.", "structure": {"cell": {"a": 6.174}, "sites": [["Hf", "4a", 0, 0, 0], ["Cr", "4c", 0.25, 0.25, 0.25], ["Fe", "4d", 0.75, 0.75, 0.75], ["Al", "4b", 0.5, 0.5, 0.5]], "relaxed_in": "r²SCAN", "starting_structure": "a calculated one from the Open Quantum Materials Database", "slab": {"atoms": 24, "thickness_A": 21.4, "surface_cell": {"a": 4.37, "b": 4.37, "gamma": 120.0}}}, "values": {"mean_surface_energy_J_per_m2": null, "ionisation_energy_eV": null, "electron_affinity_eV": null}, "ground_state": {"method": "r²SCAN", "program": "dft", "energy_above_hull_meV_per_atom": 84, "magnetic_order": "ferrimagnetic"}, "notes_on_the_results": {"notes": ["The slab, or the cell that it's set against, may not have kept the crystal's state of spins and orbitals, since the slab has under a quarter of that cell's gap. So its figures are unreliable, and none is given as a value."], "on_the_method": {"known_error": "None applies, since it gives no value."}}, "run_times": {"this_property": ["The learned potential PET-OMat, first guess at the structure, which DFT may not use (4 atoms): 9 s on 4 vCPUs (AMD EPYC).", "The learned potential PET-OMat, screening and relaxations of candidate slabs, 3 runs (at most 96 atoms): from 24 s (1 face) to 61 s (8 faces) on 16 vCPUs, summing to 1.9 min.", "r²SCAN relaxation in a fixed cell, 12 runs (spin-polarised, cell with vacuum): from 2.6 min (16 atoms, 81 k-points, 4 steps) to 2.9 h (48 atoms, 45 k-points, 6 steps) on 16 vCPUs, summing to 6.4 h.", "r²SCAN relaxation in a fixed cell, with its SCF unconverged, 4 runs (spin-polarised, cell with vacuum): from 2.2 min (16 atoms, 36 k-points) to 15 min (32 atoms, 18 k-points) on 16 vCPUs (AMD EPYC), summing to 27 min.", "r²SCAN single point, 14 runs (spin-polarised): from 1.9 min (16 atoms, 169 k-points, cell with vacuum) to 3.8 h (48 atoms, 104 k-points, cell with vacuum) on 16 vCPUs, summing to 9.0 h.", "r²SCAN single point, 9 runs (spin-polarised): from 88 s (4 atoms, 490 k-points) to 19 min (4 atoms, 3,510 k-points) on 4 vCPUs, summing to 46 min.", "r²SCAN single point, 2 runs (spin-polarised, cell with vacuum): 16 min (32 atoms, 104 k-points) and 20 min (28 atoms, 169 k-points) on 32 vCPUs.", "HSE06 single point with band energies (4 atoms, 5×5×5 k-mesh, bands at 2 k-points, spin-polarised): 39 s on 16 vCPUs (Intel Xeon).", "HSE06 single point, 4 runs (spin-polarised): from 13 s (4 atoms, 5×5×5 k-mesh) to 5.5 h (32 atoms, 15 k-points, cell with vacuum) on 16 vCPUs, summing to 7.5 h.", "r²SCAN single point with band energies, 2 runs (4 atoms, bands at 1 k-point, spin-polarised): 9 s (5×5×5 k-mesh) and 15 s (7×7×7 k-mesh) on 4 vCPUs (AMD EPYC).", "HSE06 single point, with its SCF unconverged, 5 runs (spin-polarised, cell with vacuum): from 2.4 min (20 atoms, 25 k-points) to 9.4 min (32 atoms, 15 k-points) on 16 vCPUs, summing to 28 min.", "r²SCAN single point, with its SCF unconverged (48 atoms, 104 k-points, spin-polarised, cell with vacuum): 4.7 h on 16 vCPUs (AMD EPYC).", "r²SCAN single point, out of memory (48 atoms, 104 k-points, spin-polarised, cell with vacuum): 5 s on 32 vCPUs (AMD EPYC).", "Together these used 478 vCPU-hours.", "These runs were for 4 cuts of its faces together."]}}